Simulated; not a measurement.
{"property": "core-level binding energies and their shifts (XPS)", "surface": "β-Si₃N₄(0001) with 6.0 NH₂ and 6.0 NH per nm²", "species": "What this step leaves on the surface.", "step": "First ligand exchange, on β-Si₃N₄(0001) with 6.0 NH₂ and 6.0 NH per nm²: HfI₄ binds at N–H and loses I as HI", "equation": "N–H* + HfI₄ → N–HfI₃* + HI", "notation": "A star marks what is bound to the surface.", "molecules": ["HfI₄, hafnium tetraiodide", "HI, hydrogen iodide"], "structure_from": "r²SCAN+rVV10 in our DFT code relaxed it, after a search with a learned potential. In that functional the step's energy is -1.02 eV, where a negative one is downhill. That doesn't show that the step occurs, and the product may have lower forms.", "series": ["Core levels after a step on several surfaces: HfI₄ binds at X–H and loses I as HI, changing the surface", "Core levels after a step on β-Si₃N₄(0001) with 6.0 NH₂ and 6.0 NH per nm²: MI₄ binds at N–H and loses I as HI, changing the central atom M", "Core levels after a step on β-Si₃N₄(0001) with 6.0 NH₂ and 6.0 NH per nm²: HfL₄ binds at N–H and loses L as HL, changing the ligand L"], "slab": "The slab was cut from the bulk crystal, with five atomic planes. Its lowest layers are held at the bulk's places, and their cut bonds are capped with H. Its top was annealed with the learned potential PET-MAD-S 1.6, and r²SCAN+rVV10 then chose among several forms. Here its cell has 45 Si, 69 N, 44 H, Hf and 3 I in all, on 1.50 nm², which makes 0.67 of the added species per nm². The crystal's own narrow channels run straight through the slab, to its held back.", "definition": "A binding energy is the energy that takes one electron out of that atom's core shell, with the other electrons relaxed and the nuclei held, as in the main line of an X-ray photoelectron spectrum (XPS). It counts from the clean face's vacuum level, with the substrate's own lines held where they are on the clean face, as spectra are aligned in practice. A measured spectrum counts from the sample's Fermi level, and so lies several eV lower, so it's the distances between the lines here, the substrate's included, that compare with one. A shift is this line less the other, so that a positive one is a higher binding energy. Its initial-state part is the change in the depth of the shell's Kohn–Sham level without a hole, and its final-state part is the rest, which is negative where the hole is better screened. Satellites, multiplets and vibrations are left out.", "method": "Plane-wave PAW DFT in VASP 6.6.1, in r²SCAN, HSE06 and PBEsol, all on that one structure, with a cutoff of 450 eV, real-space projectors, Gaussian smearing of 0.05 eV, the Γ point, and the Coulomb kernel cut off across the vacuum. The PAW files are Si_GW, N_GW, H, Hf_sv_GW and I. Each energy is the difference of two self-consistent total energies, with and without the hole (ΔSCF). The hole is spherical and has no spin, and the rest of the core is frozen. The runs have no spin. The electron leaves the slab. Our own classical correction turns the thin slab, with a hole in every cell, into a thick solid with one hole. It treats the hole as a charge in a layered dielectric (after Komsa and Pasquarello, Phys. Rev. Lett. 110, 095505, 2013), whose permittivity is the slab's own answer to a field in r²SCAN. With a hole the bands' fillings are held, with few or no empty bands, so VASP's warnings of too few bands and of their order are expected. The energy is minimised until a step gains under 3 meV, or for at most 16 steps (twice, if those still gain over 30), in PBEsol from the ground state's orbitals, and then in each other functional from the last one's. That aims at the state which grows out of the ground state, though where the hole pulls an empty level down, electrons can drift into it. Charges are Bader's, from critic2, and count the hole's own. They're only a rough guide to a shift, since a hole makes its atom's basin swell, and the border between two atoms of one element moves easily. So a species' gain of Bader electrons overstates what the hole draws from the slab, most of all where its atom is bonded to the surface. A bond here is a distance within about 0.4 Å of the sum of two covalent radii.", "scale": "The calculation gives only differences, so each functional is made to match one measured line of each element, which no shift depends on: Hf 4f7/2 at 14.2 eV from the Fermi level in hafnium (as given by the X-Ray Data Booklet), with HSE06 made to match r²SCAN on HfCl4 gas instead; I 3d5/2 at 627.56 eV in HI gas (as given by Beach, 1985); N 1s at 405.52 eV in NH3 gas (as given by Jana and Herbert, 2023); Si 2p3/2 at 107.1 eV in SiH4 gas (our estimate from the 107.3 eV that Ozaki et al., 2016 give for Si 2p, which we take for the doublet's centre). ", "known_errors": "Our lab check was on OH, water and small molecules on oxides, half of them on TiO₂. r²SCAN missed 14 measured shifts between two lines of one element in one sample by 0.30 eV on average, or 11% of their mean size (HSE06 by 0.31 eV and PBEsol by 0.29 eV), and by 1.1 at most, and had the right sign in 14 of the 14 of 0.2 eV or more. It missed 4 distances between lines of unlike elements by 0.34 eV on average, or 0.16% (HSE06 by 0.26 eV and PBEsol by 0.53 eV), and by 0.5 at most. That met our own marks. It had no case like this one, with such a species on this sort of substrate, so these values' errors may be larger. A transition metal's own line in a compound is less sure: r²SCAN missed 6 measured shifts of Ti, Cr, Fe and Co between gases by 0.45 eV on average, or 18% (HSE06 by 0.30 eV). The scale of Hf is set in a metallic crystal, and carries over to other materials less well. On such scales r²SCAN's binding energies of gases were off from measurements by -0.1 to +0.1 eV for Sn, -1.2 to -0.3 eV for Ti, -1.1 to -0.3 eV for Cr, +0.3 to +0.4 eV for Fe and +0.2 to +0.9 eV for Co (at most 0.3%), and no other element was tested. A distance between such a line and another element's has that error too, and shifts between like compounds should be surer. On the molecules by which we chose the PAW files, r²SCAN's shifts differed on average from those of all-electron PySCF, whose whole core relaxes, by 0.04 eV for Hf (2%; 3 molecules; 0.25 eV in the final-state part alone), 0.05 eV for I (1%; 3 molecules; 0.32 eV in the final-state part alone), 0.04 eV for N (1%; 8 molecules; 0.02 eV in the final-state part alone) and 0.18 eV for Si (7%; 6 molecules; 0.11 eV in the final-state part alone). In tests on a few insulators and semiconductors, a line moved by 0.03 eV on average and 0.16 at most with the holes twice as far apart, at the same coverage (21 holes, in PBEsol); by 0.03 eV on average and 0.10 at most with a thicker slab (9 holes, in PBEsol); by 0.01 eV on average and 0.08 at most with a finer k-mesh (15 holes, in PBEsol); by 0.03 eV on average and 0.13 at most with a cutoff of 600 eV and exact projectors (9 holes, in r²SCAN). Between our thin slabs of one compound, the distance of the substrate's own lines from each other varies by up to about 0.4 eV (0.7 in SrTiO₃). No shift of a surface species from a free molecule was checked against measurements, and such a one also has the error of the face's vacuum level. The lines are for this coverage, and include the field of the species in the other cells. In three PBEsol tests outside metals, a quarter of the coverage moved a line by 0.14 to 0.37 eV, or 14 to 27% of the species' change to the vacuum level. A line also depends on its structure: bonds 0.02 Å shorter moved one molecule's Hf 4f by 0.22 eV.", "substrate": {"about": "Its own lines are of a hole on one atom near the clean slab's middle, which is only 4 Å under its outermost atoms, moved by their initial-state shifts to the mean of that element's atoms there.", "binding_energy_eV": {"Si 2p3/2": {"r²SCAN": 104.67, "HSE06": 104.68, "PBEsol": 104.55}, "N 1s": {"r²SCAN": 400.42, "HSE06": 400.44, "PBEsol": 400.55}}, "standard_deviation_of_those_atoms'_levels_in_r²SCAN_eV": {"Si": 0.05, "N": 0.1}, "electronic_permittivity_in_the_slab's_middle_in_r²SCAN": 4.1, "change_of_the_vacuum_level_from_the_clean_face's_in_r²SCAN_eV": 2.09}, "lines": [{"line": "Hf 4f7/2", "atom": "Hf1", "which_is": "Hf in HfI3, bonded to 3 I, and to 4 N of the surface", "atoms_like_it_with_itself": 1, "bond_lengths_ang": {"I": [2.87, 2.9, 3.06], "surface N": [2.08, 2.32, 2.37, 2.5]}, "height_over_the_clean_face's_outermost_heavy_atom_ang": 0.6, "binding_energy_eV": {"r²SCAN": 20.18, "HSE06": 20.19, "PBEsol": 19.81}, "shifts": [{"from": "free HfI4's Hf bonded to 4 I", "eV": {"r²SCAN": -3.11, "HSE06": -3.15, "PBEsol": -3.15}, "initial-state_part_in_r²SCAN_eV": -2.26, "final-state_part_in_r²SCAN_eV": -0.85}], "in_r²SCAN": {"bader_charge_without_and_with_the_hole_e": [2.31, 2.16], "species'_gain_of_bader_electrons_with_the_hole": 0.53, "correction_for_the_hole's_images_already_included_eV": 2.25}}, {"line": "I 3d5/2", "atom": "I2", "which_is": "I in HfI3, bonded to Hf", "atoms_like_it_with_itself": 3, "bond_lengths_ang": {"Hf": [2.9]}, "hydrogen_bonds": ["accepted from N, 2.84 Å from the H"], "height_over_the_clean_face's_outermost_heavy_atom_ang": 2.4, "binding_energy_eV": {"r²SCAN": 622.4, "HSE06": 622.42, "PBEsol": 622.5}, "shifts": [{"from": "free HfI4's I bonded to Hf", "eV": {"r²SCAN": -3.89, "HSE06": -3.93, "PBEsol": -3.82}, "initial-state_part_in_r²SCAN_eV": -3.02, "final-state_part_in_r²SCAN_eV": -0.87}], "in_r²SCAN": {"bader_charge_without_and_with_the_hole_e": [-0.62, 0.08], "species'_gain_of_bader_electrons_with_the_hole": 0.22, "range_of_the_like_atoms'_initial-state_shifts_from_this_one_eV": [-0.25, 0.28], "correction_for_the_hole's_images_already_included_eV": 2.35}}, {"line": "N 1s", "atom": "N3", "which_is": "surface N bonded to 2 H and Si, and to Hf of the species", "atoms_like_it_with_itself": 3, "bond_lengths_ang": {"H": [1.01, 1.02], "Si": [1.75], "species Hf": [2.37]}, "hydrogen_bonds": ["donated to N, 2.20 Å from the H"], "height_over_the_clean_face's_outermost_heavy_atom_ang": 0.0, "binding_energy_eV": {"r²SCAN": 402.17, "HSE06": 402.22, "PBEsol": 402.17}, "shifts": [{"from": "the substrate's own line", "eV": {"r²SCAN": 1.75, "HSE06": 1.78, "PBEsol": 1.62}, "initial-state_part_in_r²SCAN_eV": 1.3, "final-state_part_in_r²SCAN_eV": 0.45}], "in_r²SCAN": {"bader_charge_without_and_with_the_hole_e": [-1.67, -1.49], "range_of_the_like_atoms'_initial-state_shifts_from_this_one_eV": [-0.09, 0.12], "correction_for_the_hole's_images_already_included_eV": 2.18}}, {"line": "N 1s", "atom": "N4", "which_is": "surface N bonded to 2 Si, and to Hf of the species", "atoms_like_it_with_itself": 1, "bond_lengths_ang": {"Si": [1.71, 1.71], "species Hf": [2.08]}, "height_over_the_clean_face's_outermost_heavy_atom_ang": -1.5, "binding_energy_eV": {"r²SCAN": 399.91, "HSE06": 399.95, "PBEsol": 400.1}, "shifts": [{"from": "the substrate's own line", "eV": {"r²SCAN": -0.51, "HSE06": -0.49, "PBEsol": -0.45}, "initial-state_part_in_r²SCAN_eV": -0.25, "final-state_part_in_r²SCAN_eV": -0.26}], "in_r²SCAN": {"bader_charge_without_and_with_the_hole_e": [-2.1, -1.61], "correction_for_the_hole's_images_already_included_eV": 2.09}}], "agreement_of_the_functionals": {"shifts_whose_sign_they_agree_on": 4, "shifts_whose_sign_they_disagree_on": 0, "their_mean_span": "0.09 eV, or 4% of the shifts' mean size"}, "clean_face's_top_atoms'_binding_energies_in_r²SCAN_eV": ["N bonded to 2 H and Si, 0.0 Å deep: 402.16", "N bonded to H and 2 Si, 1.5 Å deep: 400.95", "N bonded to 3 Si, 1.2 Å deep: 400.59", "N bonded to 3 Si, 2.9 Å deep: 400.64"], "structure": {"about": "In Å, with z along the outward normal. The atoms with lines are numbered, and the rest of the species and the slab's nearest atoms follow.", "cell_ang": [[13.158, 0.0, 0.0], [-6.579, 11.395, 0.0], [0.0, 0.0, 22.0]], "atoms": ["Hf1 0.00 0.00 0.00", "I2 2.05 1.05 1.76", "N3 -0.13 2.29 -0.57", "N4 -0.01 0.23 -2.07", "I -1.89 1.27 2.05", "I -0.29 -2.39 1.56", "H -0.71 2.78 0.11", "H 0.81 2.69 -0.58", "Si 0.45 -0.66 -3.45", "Si -0.72 1.78 -2.13", "N 1.92 -1.11 -0.67", "N -2.31 -0.73 -0.59", "H -2.74 -0.31 0.24", "H -0.54 -4.50 0.01", "H 2.46 -1.19 0.20", "N -2.40 1.58 -1.95", "H 1.60 -2.08 -0.86", "N -0.21 2.60 -3.53", "N -0.21 -2.26 -3.38", "N 2.17 -0.87 -3.49", "H 3.71 2.10 -0.29", "N 0.01 0.16 -4.93", "H -1.88 4.50 -1.29", "N 1.81 3.94 -2.08", "H 1.49 4.63 -1.40", "H -3.91 2.48 0.25", "Si -3.01 -0.02 -2.04", "H -2.46 -1.73 -0.50", "N -2.61 -0.87 -3.48", "Si 3.08 -0.92 -2.03"]}, "run_times": ["the ground state of a slab in VASP, in PBEsol and then r²SCAN and then HSE06, with its answer to a field (162 atoms): 3,840 s on 16 vCPUs (Intel Xeon).", "a core hole of a slab in VASP, in PBEsol and then r²SCAN and then HSE06, 4 runs (162 atoms): 908 to 1,791 s each on 16 vCPUs (AMD EPYC)."]}